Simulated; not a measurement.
{"formula": "Ti4SiN2S", "space_group": "P-6m2", "property": "electric field gradients and quadrupole couplings", "method": {"name": "r²SCAN", "program": "dft", "known_error": "In our tests on 74 crystals, 83 quadrupole couplings of various elements lay typically 10% from the measured ones, and within 25% four times in five, though small ones can be far off."}, "notes": ["The gradients are for atoms at rest. Vzz is the tensor's principal value of largest size. A coupling is the size of eQVzz/h, for the isotope's tabulated quadrupole moment Q (Stone, IAEA, INDC(NDS)-0833, 2021). A site's number counts its element's sites in the structure's order."], "caution": "Some of these results are doubtful; see the notes after them.", "values": {"sites": {"Ti1": {"Vzz_1e21_V_per_m2": 0.73, "asymmetry": 0.0, "isotope": "49Ti", "quadrupole_coupling_size_MHz": 4.34, "highest_NQR_line_MHz": 0.931}, "Ti2": {"Vzz_1e21_V_per_m2": 0.41, "asymmetry": 0.0, "isotope": "49Ti", "quadrupole_coupling_size_MHz": 2.47, "highest_NQR_line_MHz": 0.529}, "Si": {"Vzz_1e21_V_per_m2": -7.7, "asymmetry": 0.0}, "N": {"Vzz_1e21_V_per_m2": 0.04}, "S": {"Vzz_1e21_V_per_m2": 3.48, "asymmetry": 0.0, "isotope": "33S", "quadrupole_coupling_size_MHz": 5.85, "highest_NQR_line_MHz": 2.92}}}, "structure": {"cell": {"a": 3.102, "c": 11.787}, "sites": [["Ti", "2g", 0, 0, 0.3546], ["Ti", "2h", "1/3", "2/3", 0.1674], ["Si", "1a", 0, 0, 0], ["N", "2i", "2/3", "1/3", 0.2609], ["S", "1d", "1/3", "2/3", 0.5]], "relaxed_in": "r²SCAN", "starting_structure": "a calculated one from the Open Quantum Materials Database"}, "ground_state": {"method": "r²SCAN", "program": "dft", "energy_above_hull_meV_per_atom": 78, "magnetic_order": "none"}, "notes_on_the_results": {"notes": ["At N, a coarser mesh of k-points changes the gradient by 36%.", "By Löwdin's projections, N's p orbital along the axis of Vzz holds 1.42 electrons, and the two across it 1.41 each on average. These counts move charge from anions to cations, so they compare only between sites with like neighbours, and to about 0.03 electron. In our tests an imbalance of under 0.2 electron followed the gradient poorly.", "At Ti1, Ti2, Si and S, a coarser mesh of k-points may change the gradient by up to a quarter, or by 0.04 × 10²¹ V/m² where it is small.", "At N the asymmetry comes out as 0.00, with Vzz along c, and 14N's coupling and highest NQR line as 0.019 and 0.015 MHz. Only Vzz is given as a value, and it shows only that the gradient is near zero, since in a metal so small a one may be mostly the k-mesh's noise."]}, "run_times": {"this_property": ["r²SCAN single point with electric field gradients (8 atoms, 4,732 k-points): 13 s on 16 vCPUs (AMD EPYC).", "r²SCAN single point with electric field gradients (8 atoms, 2,400 k-points): 29 s on 4 vCPUs (AMD EPYC).", "r²SCAN single point (8 atoms, 1,280 k-points): 21 s on 4 vCPUs (AMD EPYC).", "Together these used 6.8 vCPU-minutes."]}}